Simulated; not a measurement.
{"property": "how strain changes a hop's barrier", "host": "zinc-blende InP", "formula": "InP", "defect": "an interstitial Al", "symbol": "Al_i", "method": "Plane-wave PAW DFT, in a supercell of 256 sites with one k-point away from Γ, Gaussian smearing of 0.01 eV and no symmetry, at 0 K and without vibrations, dispersion or spin–orbit coupling. The starts are the lowest form and the highest saddle of the lowest path for long-range travel that a search with elastic bands had found in r²SCAN, without strain and with an older build. r²SCAN relaxed the atoms to 0.005 eV/Å without strain, and to 0.01 at each strain of the series. The saddle, to twice those forces, came from a minimum-mode search that tested its curvature and order once but not its ends, and was mostly followed by relaxations across that mode and our own Newton steps along it. HSE06 and PBEsol each moved the atoms again, without strain. Each method has its own lattice and elastic constants, and its cutoff's middle is 450 eV in r²SCAN, 390 eV in HSE06 and 390 eV in PBEsol. Each relaxed cell was searched for lower electronic states. A strained one starts from the unstrained structure and magnetic order, so another form may come lower under strain. Dipoles come from the stress less the perfect supercell's, averaged over the defect's own symmetry. Charged formation energies have Kumagai and Oba's correction, with r²SCAN's static permittivity and its slope in the strain. Their dipoles take the band edge's own slope, in place of the program's estimated offset. A barrier is a plain difference of energies.", "known_error": "This kind missed its check against measurements. The main methods missed five measured migration volumes, all small, by 93% of their mean size on average. Only one was in a host with a gap, germanium, where r²SCAN has the right sign but over twice the size. No saddle's anisotropy was checked. A migration volume can depend on the supercell's size, mostly in oxides and Ge. In r²SCAN a larger supercell changed 13 of 77 migration volumes by over 10% and 0.5 Å³, with a median of 19% among those. Ten of them were among the 32 in oxides, and two among the five in Ge.", "definitions": "Strain and stress are positive in tension. The conventional cell's a lies along x and its b in the plane of x and y, and tensors are listed as xx, yy, zz, yz, xz and xy. The elastic dipole is minus the formation energy's slope in the strain, with the atoms' chemical potentials fixed. The relaxation volume is that energy's slope in the pressure, where 1 Å³ is 6.24 meV/GPa. It's the crystal's change of volume at a fixed number of sites. An atom's listed neighbours are only its nearest, and may leave out bonds that are over about a tenth longer. A charged defect's values depend on where its electrons go, and have the Fermi level tied to the valence band's top unless they name the conduction band. Where a strain splits either edge, dipoles and slopes take its mean. The barrier is the saddle's energy over the lowest form's, which needn't lie beside it, and leaves out the defect's formation. The migration dipole is the saddle's less the mean over the lowest form's orientations, and a positive migration volume means that pressure raises the barrier. Under biaxial strain the crystal is a film on the named plane with a free face, and under uniaxial stress a bar along the named direction with free sides, both by linear elasticity. Slopes are for the printed orientation under each equivalent plane or direction. The series takes at each sign the one that lowers the energy most, as if the defect could turn, and does so for the form and the saddle separately, so it gives the easiest copy of this hop, which needn't be enough for long-range travel. The barrier's slopes hold only while a strain splits the lowest form's orientations by less than kT.", "notes": ["This charge needn't be the stable one at a given Fermi level.", "At a biaxial strain of -2% in r²SCAN, the saddle may have changed its form, as an atom moved 0.39 Å.", "The series has no value for the saddle at a biaxial strain of +1% and a biaxial strain of +2%, since its run didn't finish."], "host_crystal": {"space_group": "F-43m", "a_b_c_Å": {"r²SCAN": [5.907, 5.907, 5.907], "HSE06": [5.902, 5.902, 5.902], "PBEsol": [5.878, 5.878, 5.878]}, "volume_per_atom_Å3": {"r²SCAN": 25.76, "HSE06": 25.7, "PBEsol": 25.39}, "bulk_modulus_GPa": {"r²SCAN": 68, "HSE06": 69, "PBEsol": 67}, "elastic_constants_in_r²SCAN_GPa": {"C11": 98, "C12": 53, "C44": 46}, "band_gap_eV": {"r²SCAN": 1.03, "HSE06": 1.36, "PBEsol": 0.57}, "gap_under_pressure_meV_per_GPa": {"r²SCAN": 85.5, "HSE06": 88.5, "PBEsol": 80.2}}, "lowest_form": {"charge": 3, "net_spin_μB": 0, "structure_in_r²SCAN": {"point_group_within_0.04_Å": "-43m", "in_words": "One Al lies between the sites, with 4 P at 2.43 Å.", "nearest_atoms_Å": ["Al 0.00 0.00 0.00", "P 1.40 1.40 1.40", "P 1.40 -1.40 -1.40", "P -1.40 1.40 -1.40", "P -1.40 -1.40 1.40"]}, "Bader_charges_and_volumes_in_r²SCAN": "Al +2.18 e and 6.2 Å³; the perfect host's In +0.98 e and 21.6 Å³; the perfect host's P -0.98 e and 30.0 Å³", "elastic_dipole_eV": {"r²SCAN": [10.3, 10.3, 10.3, 0.0, 0.0, 0.0], "HSE06": [10.4, 10.4, 10.4, 0.0, 0.0, 0.0], "PBEsol": [10.2, 10.2, 10.2, 0.0, 0.0, 0.0]}, "relaxation_volume_Å3": {"r²SCAN": 24.1, "HSE06": 24.0, "PBEsol": 24.5}, "relaxation_volume_with_the_Fermi_level_at_the_conduction_band_Å3": {"r²SCAN": 65.2, "HSE06": 66.5, "PBEsol": 63.1}}, "saddle": {"charge": 3, "net_spin_μB": 0, "structure_in_r²SCAN": {"point_group_within_0.04_Å": "m", "in_words": "One Al lies between the sites, with 3 P at 2.46 to 2.60 Å, 1 In at 2.69 Å and 2 In at 2.95 Å. The host's other largest moves are In by 0.63 Å and P by 0.48 Å.", "nearest_atoms_Å": ["Al 0.00 0.00 0.00", "P 2.44 0.10 -0.30", "P -0.30 0.10 2.44", "P -0.30 -2.57 -0.30", "In 1.47 -1.71 1.47", "In 1.15 1.75 -2.07", "In -2.07 1.75 1.15", "P 2.87 -3.08 2.87"]}, "Bader_charges_and_volumes_in_r²SCAN": "Al +1.91 e and 8.5 Å³", "elastic_dipole_eV": {"r²SCAN": [8.4, 5.9, 8.4, -1.6, 1.4, -1.6], "HSE06": [8.2, 5.6, 8.2, -1.7, 1.5, -1.7], "PBEsol": [7.8, 5.8, 7.8, -1.2, 0.9, -1.2]}, "relaxation_volume_Å3": {"r²SCAN": 17.8, "HSE06": 17.0, "PBEsol": 17.1}, "relaxation_volume_with_the_Fermi_level_at_the_conduction_band_Å3": {"r²SCAN": 58.9, "HSE06": 59.6, "PBEsol": 55.6}}, "hop": {"largest_moves_between_its_ends": "Al by (0.0, -3.0, -3.0) Å", "barrier_eV": {"r²SCAN": 1.64, "HSE06": 1.69, "PBEsol": 1.37}, "migration_dipole_eV": {"r²SCAN": [-1.9, -4.4, -1.9, -1.6, 1.4, -1.6], "HSE06": [-2.1, -4.8, -2.1, -1.7, 1.5, -1.7], "PBEsol": [-2.5, -4.4, -2.5, -1.2, 0.9, -1.2]}, "migration_volume_Å3": {"r²SCAN": -6.3, "HSE06": -7.0, "PBEsol": -7.4}, "slopes_of_the_barrier": {"meV_per_%_of_biaxial_strain": {"(0 0 1), (1 0 0)": {"r²SCAN": 42, "HSE06": 46, "PBEsol": 41}, "(0 1 0)": {"r²SCAN": -10, "HSE06": -8, "PBEsol": 0}}, "meV_per_%_of_strain_under_uniaxial_stress": {"[1 1 0], [0 1 1]": {"r²SCAN": 37, "HSE06": 40, "PBEsol": 32}, "[1 -1 0], [0 1 -1]": {"r²SCAN": 5, "HSE06": 6, "PBEsol": 8}, "[1 0 -1]": {"r²SCAN": 9, "HSE06": 11, "PBEsol": 9}, "[1 0 1]": {"r²SCAN": -19, "HSE06": -19, "PBEsol": -9}}}, "classical_rates_with_an_assumed_prefactor_of_1e13_per_s": {"at_400_°C": {"log10_of_hops_per_s": {"r²SCAN": 0.7, "HSE06": 0.4, "PBEsol": 2.7}, "factor_at_1_GPa_of_pressure": {"r²SCAN": 2.0, "HSE06": 2.1, "PBEsol": 2.2}, "range_of_the_methods_in_decades": 2.4}}}, "agreement_of_the_methods": "Each of the defect's volumes and slopes has 3 methods. Of the 11 that aren't close to zero, they differ on the sign of 1 (the biaxial slope for the barrier on (0 1 0)), and their range is a median 15% of the largest size.", "series_in_r²SCAN": {"hydrostatic_pressure": {"volume_change_%": [-1.5, 0.0, 1.5], "pressure_GPa": [1.06, 0.0, -0.99], "lowest_form": {"mean_distance_from_Al_to_its_4_nearest_P_Å": [2.419, 2.426, 2.433]}, "saddle": {"mean_distance_from_Al_to_its_3_nearest_P_Å": [2.513, 2.509, 2.507]}, "barrier_eV": [1.598, 1.641, 1.679]}, "biaxial_strain_on_(0 0 1)_unless_another_is_named": {"strain_%": [-2.0, -1.0, 0.0, 1.0, 2.0], "stress_GPa": [-1.98, -0.96, 0.0, 0.9, 1.75], "volume_change_per_unit_strain": 0.91, "lowest_form": {"mean_distance_from_Al_to_its_4_nearest_P_Å": [2.418, 2.422, 2.426, 2.43, 2.434]}, "saddle": {"mean_distance_from_Al_to_its_3_nearest_P_Å": [2.649, 2.511, 2.509, null, null]}, "barrier_eV": [1.509, 1.593, 1.641, null, null]}, "uniaxial_stress_along_[1 1 0]_unless_another_is_named": {"strain_%": [-1.0, 0.0, 1.0], "stress_GPa": [-0.94, 0.0, 0.91], "volume_change_per_unit_strain": 0.45, "lowest_form": {"mean_distance_from_Al_to_its_4_nearest_P_Å": [2.424, 2.426, 2.428]}, "saddle": {"direction": ["[1 1 0]", null, "[1 0 1]"], "mean_distance_from_Al_to_its_3_nearest_P_Å": [2.501, 2.509, 2.477]}, "barrier_eV": [1.602, 1.641, 1.621]}}, "run_times": ["r²SCAN relaxation and search for lower states of the perfect supercell, in the DFT code (256 atoms): 167 s on 32 vCPUs (AMD EPYC).", "r²SCAN relaxation and search for lower states, in the DFT code (257 atoms): 248 s on 32 vCPUs (Intel Xeon).", "r²SCAN relaxations and searches for lower states under strain of the perfect supercell, in the DFT code, 5 runs (256 atoms): 262 to 529 s each on 32 vCPUs (AMD EPYC).", "r²SCAN relaxations and searches for lower states under strain, in the DFT code (257 atoms): 1,959 s on 32 vCPUs (AMD EPYC).", "r²SCAN saddle search and search for lower states, in the DFT code (257 atoms): 733 s on 32 vCPUs (AMD EPYC).", "r²SCAN saddle searches and searches for lower states under strain, in the DFT code (257 atoms): 5,903 s on 32 vCPUs (AMD EPYC).", "HSE06 relaxation and search for lower states of the perfect supercell, in the DFT code (256 atoms): 72 s on one H200.", "HSE06 relaxation and search for lower states, in the DFT code (257 atoms): 64 s on one H200.", "HSE06 saddle search and search for lower states, in the DFT code (257 atoms): 64 s on one H200.", "PBEsol relaxation and search for lower states of the perfect supercell, in the DFT code (256 atoms): 129 s on 32 vCPUs (AMD EPYC).", "PBEsol relaxation and search for lower states, in the DFT code (257 atoms): 234 s on 32 vCPUs (AMD EPYC).", "PBEsol saddle search and search for lower states, in the DFT code (257 atoms): 267 s on 32 vCPUs (Intel Xeon)."]}